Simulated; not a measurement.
{"formula": "Ti2Ta2Nb3", "space_group": "C2/m", "property": "electric field gradients and quadrupole couplings", "method": {"name": "r²SCAN", "program": "dft", "known_error": "In our tests on 74 crystals, 83 quadrupole couplings of various elements lay typically 10% from the measured ones, and within 25% four times in five, though small ones can be far off."}, "notes": ["The gradients are for atoms at rest. Vzz is the tensor's principal value of largest size. A coupling is the size of eQVzz/h, for the isotope's tabulated quadrupole moment Q (Stone, IAEA, INDC(NDS)-0833, 2021). A site's number counts its element's sites in the structure's order.", "Spin–orbit coupling is left out, which can move the gradients at and beside Ta. In our tests it moved some heavy elements' by next to nothing, and Bi's in Bi₂Se₃ by over half."], "caution": "Some of these results are doubtful; see the notes after them.", "structure": {"cell": {"a": 10.169, "b": 3.309, "c": 7.498, "beta": 99.82}, "sites": [["Ti", "4i", 0.4328, 0, 0.2862], ["Ta", "4i", 0.2889, 0, 0.8613], ["Nb", "2a", 0, 0, 0], ["Nb", "4i", 0.1513, 0, 0.4315]], "relaxed_in": "r²SCAN", "starting_structure": "a calculated one from the Alexandria database"}, "values": {"sites": {"Ti": {"Vzz_1e21_V_per_m2": -0.58, "asymmetry": 0.88, "isotope": "49Ti", "quadrupole_coupling_size_MHz": 3.49, "highest_NQR_line_MHz": 0.685}, "Ta": {"Vzz_1e21_V_per_m2": 11.0, "asymmetry": 0.45, "isotope": "181Ta", "quadrupole_coupling_size_MHz": 841, "highest_NQR_line_MHz": 176}, "Nb1": {"Vzz_1e21_V_per_m2": -1.38, "asymmetry": 0.34, "Vzz_axis": "at 51° to its shortest bond (to Ta)", "isotope": "93Nb", "quadrupole_coupling_size_MHz": 10.7, "highest_NQR_line_MHz": 1.77}, "Nb2": {"Vzz_1e21_V_per_m2": 6.59, "asymmetry": 0.83, "Vzz_axis": "at 39° to its shortest bond (to Nb)", "isotope": "93Nb", "quadrupole_coupling_size_MHz": 51.0, "highest_NQR_line_MHz": 8.0}}}, "ground_state": {"method": "r²SCAN", "program": "dft", "energy_above_hull_meV_per_atom": 54, "magnetic_order": "none"}, "notes_on_the_results": {"notes": ["By Löwdin's projections, Nb1's d orbitals hold 4.52 electrons, and dxy + dx²−y² − (dxz + dyz)/2 − dz² is +0.01, with z along the axis of Vzz; Nb2's d orbitals hold 4.53 electrons, and dxy + dx²−y² − (dxz + dyz)/2 − dz² is −0.10, with z along the axis of Vzz. These counts move charge from anions to cations, so they compare only between sites with like neighbours, and to about 0.03 electron. A positive imbalance makes Vzz more positive, but uneven p orbitals, which aren't counted, often outweigh it.", "At Ti and Ta, a coarser mesh of k-points may change the gradient by up to a quarter, or by 0.04 × 10²¹ V/m² where it is small.", "Where the asymmetry is near 1, Vzz's sign and axis say little."]}, "run_times": {"this_property": ["r²SCAN single point with electric field gradients, 2 runs (7 atoms): 17 s (1,600 k-points) and 33 s (3,750 k-points) on 16 vCPUs (AMD EPYC).", "r²SCAN single point (7 atoms, 750 k-points): 12 s on 16 vCPUs (AMD EPYC).", "Together these used 17 vCPU-minutes."]}}